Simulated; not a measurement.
{"material": "amorphous Fe₉₁Ta₉", "nominal_atomic_percent": {"Fe": 91.0, "Ta": 9.0}, "how_its_cells_were_made": "The learned potential PET-OMat-S 1.0 cooled 4 melts of about 101 atoms (starting temperature 1600 to 1900 K) at 13 to 140 K/ps, with its pressure corrected to DFT's, to 45% of their starting temperature, and then to 300 K in a few ps. VASP, in r²SCAN at one k-point, with collinear spin from a ferromagnetic start, then relaxed each glass's atoms and volume at 0 K. So fast a quench leaves more disorder than a real glass has, and the composition may really crystallise or unmix.", "cell": "Number 3 of 4. One cell's values scatter about the glass's.", "atoms_in_the_cell": {"Fe": 93, "Ta": 10}, "structure": {"method": "A learned potential's quench, relaxed in r²SCAN by VASP.", "cubic_cell_side_angstrom": 10.893, "positions_angstrom": {"Fe": [[10.86, 4.97, 4.42], [4.22, 5.98, 1.19], [1.18, 5.07, 6.78], [3.06, 10.41, 2.89], [5.48, 10.2, 7.54], [6.41, 5.4, 0.31], [7.61, 10.18, 0.13], [3.54, 1.85, 2.3], [0.45, 7.14, 9.12], [0.85, 1.05, 2.77], [5.14, 0.37, 3.71], [10.41, 4.87, 8.72], [3.82, 4.31, 2.96], [2.82, 6.1, 8.37], [5.23, 4.77, 5.18], [0.14, 2.61, 7.68], [5.75, 7.16, 5.42], [8.49, 3.14, 8.32], [5.14, 5.78, 7.52], [2.4, 4.76, 4.73], [4.36, 1.74, 8.37], [5.19, 3.57, 1.18], [10.45, 0.16, 0.35], [6.12, 7.89, 1.2], [10.18, 0.39, 4.53], [8.81, 8.7, 1.55], [9.3, 2.86, 3.91], [4.49, 4.44, 9.67], [9.29, 1.72, 6.31], [8.8, 4.47, 10.64], [10.49, 2.58, 9.94], [10.43, 8.82, 5.35], [3.37, 6.48, 6.06], [8.1, 6.26, 1.7], [1.47, 2.08, 0.57], [10.09, 6.55, 0.28], [0.49, 4.45, 0.3], [6.46, 3.06, 10.05], [7.49, 5.45, 6.62], [3.74, 10.49, 9.48], [6.8, 10.04, 2.55], [8.65, 9.51, 3.94], [10.11, 2.61, 1.41], [2.02, 8.35, 2.92], [4.21, 8.16, 7.68], [5.94, 3.45, 7.58], [2.23, 6.17, 10.63], [2.71, 8.32, 9.61], [1.37, 7.04, 4.81], [8.63, 10.3, 6.34], [3.83, 6.66, 3.7], [3.81, 2.81, 4.8], [7.02, 5.27, 8.96], [10.19, 6.52, 6.3], [1.27, 3.44, 2.73], [5.03, 1.17, 6.04], [7.59, 7.45, 10.31], [0.82, 9.74, 9.22], [3.92, 1.82, 10.72], [2.45, 1.96, 6.94], [0.75, 8.32, 0.64], [4.84, 10.4, 1.02], [7.72, 9.54, 8.54], [5.62, 9.07, 9.87], [2.86, 3.97, 0.77], [7.21, 7.65, 3.51], [3.58, 4.03, 7.01], [8.89, 6.84, 8.42], [8.21, 7.83, 5.86], [9.61, 4.16, 6.31], [4.94, 8.68, 3.09], [1.6, 1.06, 9.18], [6.26, 1.39, 1.3], [2.75, 0.82, 4.84], [9.62, 8.85, 10.11], [1.4, 9.92, 4.78], [7.08, 1.19, 7.48], [7.41, 3.14, 5.72], [6.03, 5.54, 2.82], [9.97, 8.82, 7.69], [6.59, 7.63, 7.87], [9.92, 4.81, 2.22], [7.7, 3.59, 1.71], [4.89, 6.85, 9.81], [6.1, 0.62, 9.74], [6.43, 9.58, 5.23], [2.89, 10.52, 7.26], [10.88, 9.73, 2.6], [3.53, 8.26, 0.96], [0.44, 0.06, 6.83], [8.17, 5.2, 4.2], [8.33, 1.8, 10.77], [7.51, 0.88, 4.71]], "Ta": [[0.76, 2.56, 5.2], [1.55, 8.23, 7.07], [1.6, 5.95, 2.28], [9.54, 0.48, 8.76], [6.1, 2.84, 3.54], [8.79, 0.7, 2.29], [9.97, 7.2, 3.36], [2.14, 10.54, 0.62], [3.77, 9.14, 5.23], [2.03, 3.6, 9.17]]}}, "density": {"method": "The volume that VASP's r²SCAN gave after the learned potential's quench.", "known_error": "Against 31 measured amorphous metals it was 3% high on average, and its root-mean-square error in a change was 9%.", "g_per_cm3": 9.0}}